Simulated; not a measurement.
{"subject": "A step of wet etching: the Si–Ge bond of Si(GeH₃)(SiH₃)(OH)–GeH₃, attacked in water by HF, with 3 further water molecules", "context": "The cluster is a free molecule that stands for one site of SiGe, with no lattice to hold it. The etchant is met in dilute HF. Clusters and etchants are crossed systematically, so this needn't be a workable etch, and one step's rate isn't a film's etch rate.", "cluster_smiles": "O[Si:1]([SiH3])([GeH3])[GeH3:2]", "etchant_smiles": "[FH:3]", "numbered_atoms": "1 is the centre, 2 leaves it, and 3 or an atom like it attacks. Protons on N, O, S and halogens are free to move, so the names are of the starting forms.", "total_charge": 0, "method": {"search": "A learned potential (OrbMol-v2), with a correction for the solvent that we fitted to DFT, searched at random for the complexes, intermediates and saddles, with protons passing directly or by way of the other molecules. It kept only paths on which the named etchant breaks the named bond, though a water may bind the centre too, and which leave the cluster's other bonds whole. So an attack by another of the molecules, on another bond or on a capping group may be faster. Most of that search ran on a quicker network that we taught to copy the potential, which then refined the lowest. All structures are closed shells, so no path by way of radicals, or of the solid's own electrons and holes, was searched.", "structures_and_vibrations": "B3LYP-D4 in PySCF, in a C-PCM continuum of water with SMD's radii (but at least 2 Å for metals), then converged the lowest candidates, followed each saddle downhill to both its ends by relaxations in short steps, and gave the vibrations, by differences of its forces. Its basis is def2-SVP on H to F, and def2-TZVP on heavier atoms without the main groups' f functions, with diffuse functions on N, chalcogens and halogens. Every structure, vibration and energy here is from DFT or beyond. ", "energies": "Final energies are single points by PySCF, in the def2-TZVPD basis with density fitting, in SMD's continuum of water at 25 °C, with SMD18's radii for Br and I and at least 2 Å for each metal. Elements past Kr have def2's scalar-relativistic core potentials, and there is no other relativity, no spin–orbit coupling and no counterpoise correction. The second continuum is C-PCM, with 1.2 times the van der Waals radii (1.32 Å for H, and at least 2.4 Å for metals) and no surface tensions. The values in a vacuum are on the same structures. There most ions with two or more negative charges don't bind their last electrons, which only the basis holds in. CCSD(T) is a composite estimate of its basis limit in a vacuum, with ωB97M-V's solvation energy added: Hartree–Fock in quadruple zeta, MP2's correlation extrapolated from triple and quadruple zeta (both by PySCF), and Psi4's DLPNO-CCSD(T) less its local MP2 in triple zeta, with its normal cut-offs, but for a tight one on pairs and looser ones on triples. The bases are jun-cc-pV(n+d)Z for H, B to F and Al to Cl, cc-pwCVnZ for the d block, and aug-cc-pwCVnZ less its highest diffuse shell for the heavier p block, with core potentials from Cu on. The d block's outer cores and the heavier p block's d shells are correlated, and other cores are frozen. On 14 small reactions of ours, the local approximation was 0.014 eV (0.6% of their mean size) from canonical CCSD(T) on average, and at most 0.04 eV (3%), and bound every complex a little too weakly.", "charges_and_bond_orders": "Charges, Wiberg's bond orders (both in intrinsic atomic orbitals) and frontier levels are ωB97M-V's in SMD. Atoms are numbered by their lines in that point's own structure, and angles are in degrees.", "free_energies": "A free energy adds to each method's energy the zero-point and thermal terms of a rigid rotor and harmonic oscillator, with Grimme's free-rotor entropy for soft modes, at 1 mol/L. Each state is the lowest arrangement that was found for it, with no symmetry number or entropy of conformers, so values are for one bond. Changes of conformer and of hydrogen bonds, the moves of protons away from an intermediate's centre or within the reactants' and products' complexes, and a metal's uptake of water are all taken to be fast.", "barriers_and_rates": "The barrier is the largest rise in free energy along the path, from the separate reactants, their complex, or any intermediate that is reached before that rise's top. B3LYP-D4, with estimated thermal terms, judges which minima off the path are so reached. But where such a minimum seemed deep enough to raise the barrier, and its way in lay within about 30 kJ/mol of that top, ωB97M-V at 25 °C settles it for all methods. Every method's barrier is along the path that is lowest by ωB97M-V, which needn't be its own lowest. Rates are Eyring's, with no tunnelling or recrossing. The continuum is that of pure water at 25 °C at every temperature, which is a rough stand-in for a hot or concentrated bath, and its own entropy is counted in the energy. Bringing molecules together costs a gas's entropy here, so a barrier from the separate reactants probably grows too fast with temperature, by roughly 15 kJ/mol in 100 K, and these rates give no reliable activation energy."}, "known_errors": "These calculations missed their check against measurements, in every method. On 31 measured rates of molecules in water, ωB97M-V's barriers are 13 kJ/mol (17%) off on average, which is over a hundredfold in rate. It orders 49 of 53 clearly different pairs of molecules' rates rightly, but its differences are about as far off as the measured ones are large. Against 19 etch rates of Si, Ge and their compounds, each taken as one site's barrier, it's 27 kJ/mol (30%) off, and orders only 16 of 21 clear pairs rightly, so it doesn't predict selectivities. Its 22 activation energies are 30 kJ/mol (51%) too low on average. No molecule tested an oxidation, fluoride's attack on Si, or any bond of Si or Ge but Si–O, and nothing tested HfO₂, ZrO₂, a low-k film or any III–V compound but AlN. For bonds of Ge, ωB97M-V rightly makes SiGe slower than Si in TMAH, but with a barrier 40 kJ/mol (46%) too high. That of Ge in H₂O₂ is 57 (83%) too high, which wrongly makes it slower than Si there, though it really etches far faster. In our own tests, three new searches in place of the one, with an earlier and less thorough way of following them up, moved 102 barriers by 4 kJ/mol (6%) on average, 13 of them by over 10, and by at most 26. Converging and vibrating the structures again in a triple-zeta basis on every atom moved 21 smaller cases' barriers by 1.2 kJ/mol (1.4%) on average, and by at most 4. The forces leave out the grid's response. Adding it, on a finer grid, moved 34 structures' free energies by 0.3 kJ/mol on average (0.4% of a typical barrier), and by at most 3.", "separate_reactants": {"about": "The zero of every level is the cluster alone at 1 mol/L, and the etchant together with its waters at 1 mol/L, each in the continuum.", "cluster": {"centre": "Si2", "centre's_charge": 0.59, "centre's_neighbours": [{"atoms": "Si2–Ge5", "group": "GeH₃, which leaves", "length_ang": 2.4, "bond_order": 0.94, "charge": 0.19}, {"atoms": "Si2–O1", "group": "OH", "length_ang": 1.681, "bond_order": 0.74, "charge": -0.9, "hydrogen_bonds_accepted": 0, "angle_from_the_leaving_atom": 111}, {"atoms": "Si2–Si3", "group": "SiH₃", "length_ang": 2.346, "bond_order": 0.97, "charge": 0.39, "angle_from_the_leaving_atom": 110}, {"atoms": "Si2–Ge4", "group": "GeH₃", "length_ang": 2.4, "bond_order": 0.94, "charge": 0.19, "angle_from_the_leaving_atom": 109}], "highest_filled_eV": -9.068, "lowest_empty_eV": 0.81}, "etchant_with_its_waters": {"molecules": "HF + 3 H₂O", "highest_filled_eV": -11.694}}, "mechanism": "associative: the centre takes a new group, and the bond breaks afterwards", "lowest_path_found": [{"point": "the reactants' complex", "molecules": "Ge₂Si₂H₁₀O + HF + 3 H₂O", "free_energy_at_25_C_kJ_per_mol": {"ωB97M-V": 20.1, "PBE0-D3(BJ)": 14.2, "r²SCAN-D4": 15.6, "LC-ωPBE-D3(BJ)": 17.7, "ωB97M-V in C-PCM": 23.7}, "energy_without_thermal_terms_by_ωB97M-V_kJ_per_mol": -34.5, "centre": "Si2", "centre's_charge": 0.57, "centre's_neighbours": [{"atoms": "Si2–Ge5", "group": "GeH₃, which leaves", "length_ang": 2.402, "bond_order": 0.94, "charge": 0.18}, {"atoms": "Si2–O1", "group": "OH", "length_ang": 1.678, "bond_order": 0.74, "charge": -0.89, "hydrogen_bonds_accepted": 1, "angle_from_the_leaving_atom": 111}, {"atoms": "Si2–Si3", "group": "SiH₃", "length_ang": 2.345, "bond_order": 0.98, "charge": 0.39, "angle_from_the_leaving_atom": 110}, {"atoms": "Si2–Ge4", "group": "GeH₃", "length_ang": 2.399, "bond_order": 0.95, "charge": 0.21, "angle_from_the_leaving_atom": 108}], "imaginary_modes_counted_as_real_per_cm": ["4i"]}, {"point": "saddle 1", "what": "Between the two ends of its descents, Si2–F6 forms, H21 moves from F6 to O7 and H24 moves from O7 to O8.", "unstable_mode_per_cm": "242i", "that_mode_mostly_changes": ["O8–H24", "O7–H24"], "free_energy_at_25_C_kJ_per_mol": {"ωB97M-V": 56.9, "PBE0-D3(BJ)": 57.6, "r²SCAN-D4": 49.5, "LC-ωPBE-D3(BJ)": 61.6, "ωB97M-V in C-PCM": 67.0}, "energy_without_thermal_terms_by_ωB97M-V_kJ_per_mol": -0.4, "note": "By ωB97M-V, with the thermal terms, it lies under a neighbouring minimum, and so is no barrier from that side.", "centre": "Si2", "centre's_charge": 0.79, "centre's_neighbours": [{"atoms": "Si2–Ge5", "group": "GeH₃, which leaves", "length_ang": 2.404, "bond_order": 0.91, "charge": 0.15}, {"atoms": "Si2–O1", "group": "OH", "length_ang": 1.711, "bond_order": 0.67, "charge": -0.86, "hydrogen_bonds_accepted": 1, "angle_from_the_leaving_atom": 122}, {"atoms": "Si2–Si3", "group": "SiH₃", "length_ang": 2.348, "bond_order": 0.94, "charge": 0.35, "angle_from_the_leaving_atom": 117}, {"atoms": "Si2–Ge4", "group": "GeH₃", "length_ang": 2.504, "bond_order": 0.78, "charge": 0.03, "angle_from_the_leaving_atom": 93}, {"atoms": "Si2–F6", "group": "F", "length_ang": 1.912, "bond_order": 0.31, "charge": -0.63, "hydrogen_bonds_accepted": 1, "angle_from_the_leaving_atom": 90}], "other_changing_bonds": [{"atoms": "F6–H21", "length_ang": 1.512, "bond_order": 0.15}, {"atoms": "O7–H24", "length_ang": 1.149, "bond_order": 0.48}, {"atoms": "O8–H24", "length_ang": 1.278, "bond_order": 0.36}]}, {"point": "intermediate 1", "what": "an adduct", "molecules": "Ge₂Si₂H₁₀OF⁻ + H₃O⁺ + 2 H₂O", "free_energy_at_25_C_kJ_per_mol": {"ωB97M-V": 57.1, "PBE0-D3(BJ)": 58.1, "r²SCAN-D4": 50.5, "LC-ωPBE-D3(BJ)": 63.8, "ωB97M-V in C-PCM": 69.7}, "energy_without_thermal_terms_by_ωB97M-V_kJ_per_mol": -6.3, "centre": "Si2", "centre's_charge": 0.83, "centre's_neighbours": [{"atoms": "Si2–Ge5", "group": "GeH₃, which leaves", "length_ang": 2.409, "bond_order": 0.91, "charge": 0.14}, {"atoms": "Si2–O1", "group": "OH", "length_ang": 1.718, "bond_order": 0.66, "charge": -0.86, "hydrogen_bonds_accepted": 1, "angle_from_the_leaving_atom": 123}, {"atoms": "Si2–Si3", "group": "SiH₃", "length_ang": 2.348, "bond_order": 0.94, "charge": 0.34, "angle_from_the_leaving_atom": 116}, {"atoms": "Si2–Ge4", "group": "GeH₃", "length_ang": 2.532, "bond_order": 0.74, "charge": 0.0, "angle_from_the_leaving_atom": 92}, {"atoms": "Si2–F6", "group": "F", "length_ang": 1.834, "bond_order": 0.35, "charge": -0.64, "hydrogen_bonds_accepted": 1, "angle_from_the_leaving_atom": 91}]}, {"point": "saddle 2", "what": "Between the two ends of its descents, Si2–Ge5 breaks.", "unstable_mode_per_cm": "35i", "that_mode_mostly_changes": ["Si2–Ge5"], "free_energy_at_25_C_kJ_per_mol": {"ωB97M-V": 72.0, "PBE0-D3(BJ)": 77.7, "r²SCAN-D4": 72.6, "LC-ωPBE-D3(BJ)": 92.5, "ωB97M-V in C-PCM": 85.8}, "energy_without_thermal_terms_by_ωB97M-V_kJ_per_mol": 16.0, "centre": "Si2", "centre's_charge": 1.13, "centre's_neighbours": [{"atoms": "Si2–Ge5", "group": "GeH₃, which leaves", "length_ang": 3.667, "bond_order": 0.07, "charge": -0.36}, {"atoms": "Si2–O1", "group": "OH", "length_ang": 1.675, "bond_order": 0.7, "charge": -0.87, "hydrogen_bonds_accepted": 1, "angle_from_the_leaving_atom": 64}, {"atoms": "Si2–Si3", "group": "SiH₃", "length_ang": 2.357, "bond_order": 0.94, "charge": 0.34, "angle_from_the_leaving_atom": 78}, {"atoms": "Si2–Ge4", "group": "GeH₃", "length_ang": 2.404, "bond_order": 0.92, "charge": 0.16, "angle_from_the_leaving_atom": 82}, {"atoms": "Si2–F6", "group": "F", "length_ang": 1.638, "bond_order": 0.61, "charge": -0.59, "hydrogen_bonds_accepted": 0, "angle_from_the_leaving_atom": 165}]}, {"point": "intermediate 2", "what": "an intermediate with the bond broken and a new group on the centre", "molecules": "GeSi₂H₇OF + GeH₃⁻ + H₃O⁺ + 2 H₂O", "free_energy_at_25_C_kJ_per_mol": {"ωB97M-V": 56.6, "PBE0-D3(BJ)": 60.3, "r²SCAN-D4": 52.8, "LC-ωPBE-D3(BJ)": 76.4, "ωB97M-V in C-PCM": 67.1}, "energy_without_thermal_terms_by_ωB97M-V_kJ_per_mol": 12.2, "centre": "Si2", "centre's_charge": 1.13, "centre's_neighbours": [{"atoms": "Si2–Ge5", "group": "GeH₃, which leaves", "length_ang": 4.22, "bond_order": 0, "charge": -0.32}, {"atoms": "Si2–O1", "group": "OH", "length_ang": 1.651, "bond_order": 0.78, "charge": -0.87, "hydrogen_bonds_accepted": 1, "angle_from_the_leaving_atom": 43}, {"atoms": "Si2–Si3", "group": "SiH₃", "length_ang": 2.358, "bond_order": 0.94, "charge": 0.33, "angle_from_the_leaving_atom": 70}, {"atoms": "Si2–Ge4", "group": "GeH₃", "length_ang": 2.393, "bond_order": 0.94, "charge": 0.18, "angle_from_the_leaving_atom": 140}, {"atoms": "Si2–F6", "group": "F", "length_ang": 1.643, "bond_order": 0.59, "charge": -0.59, "hydrogen_bonds_accepted": 0, "angle_from_the_leaving_atom": 109}], "imaginary_modes_counted_as_real_per_cm": ["49i", "3i"]}, {"point": "saddle 3", "what": "Between the two ends of its descents, H10 moves from O1 to Ge5 and H23 moves from O8 to O1.", "unstable_mode_per_cm": "1141i", "that_mode_mostly_changes": ["O1–H10", "Ge5–H10"], "free_energy_at_25_C_kJ_per_mol": {"ωB97M-V": 61.3, "PBE0-D3(BJ)": 60.4, "r²SCAN-D4": 47.8, "LC-ωPBE-D3(BJ)": 75.1, "ωB97M-V in C-PCM": 69.0}, "energy_without_thermal_terms_by_ωB97M-V_kJ_per_mol": 24.0, "centre": "Si2", "centre's_charge": 1.14, "centre's_neighbours": [{"atoms": "Si2–Ge5", "group": "GeH₃, which leaves", "length_ang": 4.156, "bond_order": 0, "charge": -0.13}, {"atoms": "Si2–O1", "group": "OH", "length_ang": 1.628, "bond_order": 0.84, "charge": -0.92, "hydrogen_bonds_accepted": 1, "angle_from_the_leaving_atom": 40}, {"atoms": "Si2–Si3", "group": "SiH₃", "length_ang": 2.359, "bond_order": 0.93, "charge": 0.31, "angle_from_the_leaving_atom": 73}, {"atoms": "Si2–Ge4", "group": "GeH₃", "length_ang": 2.396, "bond_order": 0.93, "charge": 0.17, "angle_from_the_leaving_atom": 139}, {"atoms": "Si2–F6", "group": "F", "length_ang": 1.648, "bond_order": 0.58, "charge": -0.6, "hydrogen_bonds_accepted": 0, "angle_from_the_leaving_atom": 110}], "other_changing_bonds": [{"atoms": "O1–H10", "length_ang": 1.215, "bond_order": 0.41}, {"atoms": "O1–H23", "length_ang": 1.457, "bond_order": 0.22}, {"atoms": "Ge5–H10", "length_ang": 1.876, "bond_order": 0.51}, {"atoms": "O8–H23", "length_ang": 1.048, "bond_order": 0.61}]}, {"point": "the products' complex", "molecules": "GeSi₂H₇OF + GeH₄ + 3 H₂O", "free_energy_at_25_C_kJ_per_mol": {"ωB97M-V": -71.3, "PBE0-D3(BJ)": -51.4, "r²SCAN-D4": -62.4, "LC-ωPBE-D3(BJ)": -62.0, "ωB97M-V in C-PCM": -65.7}, "energy_without_thermal_terms_by_ωB97M-V_kJ_per_mol": -119.5, "centre": "Si2", "centre's_charge": 1.15, "centre's_neighbours": [{"atoms": "Si2–Ge5", "group": "GeH₄, which leaves", "length_ang": 4.443, "bond_order": 0, "charge": 0.38}, {"atoms": "Si2–O1", "group": "OH", "length_ang": 1.64, "bond_order": 0.8, "charge": -0.89, "hydrogen_bonds_accepted": 1}, {"atoms": "Si2–Si3", "group": "SiH₃", "length_ang": 2.353, "bond_order": 0.94, "charge": 0.35}, {"atoms": "Si2–Ge4", "group": "GeH₃", "length_ang": 2.401, "bond_order": 0.92, "charge": 0.16}, {"atoms": "Si2–F6", "group": "F", "length_ang": 1.645, "bond_order": 0.59, "charge": -0.6, "hydrogen_bonds_accepted": 0}]}], "barrier": {"at_25_C_kJ_per_mol": {"ωB97M-V": 72.0, "PBE0-D3(BJ)": 77.7, "r²SCAN-D4": 72.6, "LC-ωPBE-D3(BJ)": 92.5, "ωB97M-V in C-PCM": 85.8}, "range_over_the_methods_kJ_per_mol": 20.5, "that_range_as_percent_of_ωB97M-V's_barrier": 28, "by_ωB97M-V_it_runs": "from the separate reactants to saddle 2", "its_parts_by_ωB97M-V_kJ_per_mol": {"energy_in_a_vacuum": 61.2, "the_continuum": -45.2, "zero_point_energy": 4.4, "thermal_enthalpy": -0.1, "minus_T_times_entropy": 51.7}, "the_same_rise_by_the_structures'_B3LYP-D4_kJ_per_mol": 85.9}, "rates": [{"celsius": 25, "barrier_by_ωB97M-V_kJ_per_mol": 72.0, "log10_of_the_rate_per_second_with_1_mol_per_L_of_etchant": {"ωB97M-V": 0.2, "PBE0-D3(BJ)": -0.8, "r²SCAN-D4": 0.1, "LC-ωPBE-D3(BJ)": -3.4, "ωB97M-V in C-PCM": -2.2}, "log10_of_the_dilute_rate_constant_from_the_separate_reactants_by_ωB97M-V_L_per_mol_s": 0.2}, {"celsius": 80, "barrier_by_ωB97M-V_kJ_per_mol": 82.0, "log10_of_the_rate_per_second_with_1_mol_per_L_of_etchant": {"ωB97M-V": 0.7, "PBE0-D3(BJ)": -0.1, "r²SCAN-D4": 0.6, "LC-ωPBE-D3(BJ)": -2.3, "ωB97M-V in C-PCM": -1.3}}], "another_path": {"mechanism": "associative: the centre takes a new group, and the bond breaks afterwards", "points": ["the reactants' complex", {"point": "saddle 4", "what": "Between the two ends of its descents, Si2–F6 forms, H20 moves from O7 to O1, H21 moves from O9 to O7 and H25 moves from F6 to O9.", "unstable_mode_per_cm": "326i", "that_mode_mostly_changes": ["O7–H21", "O9–H21"], "free_energy_at_25_C_kJ_per_mol": {"ωB97M-V": 63.3, "PBE0-D3(BJ)": 64.8, "r²SCAN-D4": 55.2, "LC-ωPBE-D3(BJ)": 71.4, "ωB97M-V in C-PCM": 72.0}, "energy_without_thermal_terms_by_ωB97M-V_kJ_per_mol": 10.8, "centre": "Si2", "centre's_charge": 0.84, "centre's_neighbours": [{"atoms": "Si2–Ge5", "group": "GeH₃, which leaves", "length_ang": 2.558, "bond_order": 0.73, "charge": -0.03}, {"atoms": "Si2–O1", "group": "OH", "length_ang": 1.701, "bond_order": 0.69, "charge": -0.86, "hydrogen_bonds_accepted": 1, "angle_from_the_leaving_atom": 94}, {"atoms": "Si2–Si3", "group": "SiH₃", "length_ang": 2.35, "bond_order": 0.93, "charge": 0.34, "angle_from_the_leaving_atom": 90}, {"atoms": "Si2–Ge4", "group": "GeH₃", "length_ang": 2.404, "bond_order": 0.91, "charge": 0.16, "angle_from_the_leaving_atom": 91}, {"atoms": "Si2–F6", "group": "F", "length_ang": 1.86, "bond_order": 0.33, "charge": -0.63, "hydrogen_bonds_accepted": 1, "angle_from_the_leaving_atom": 179}], "other_changing_bonds": [{"atoms": "F6–H25", "length_ang": 1.53, "bond_order": 0.14}, {"atoms": "O7–H21", "length_ang": 1.271, "bond_order": 0.36}, {"atoms": "O9–H21", "length_ang": 1.155, "bond_order": 0.47}]}, {"point": "intermediate 3", "what": "an adduct", "molecules": "Ge₂Si₂H₁₁OF + 3 H₂O", "free_energy_at_25_C_kJ_per_mol": {"ωB97M-V": 51.3, "PBE0-D3(BJ)": 56.5, "r²SCAN-D4": 49.0, "LC-ωPBE-D3(BJ)": 59.3, "ωB97M-V in C-PCM": 54.7}, "energy_without_thermal_terms_by_ωB97M-V_kJ_per_mol": -2.6, "centre": "Si2", "centre's_charge": 0.8, "centre's_neighbours": [{"atoms": "Si2–Ge5", "group": "GeH₃, which leaves", "length_ang": 2.519, "bond_order": 0.79, "charge": 0.01}, {"atoms": "Si2–O1", "group": "OH₂", "length_ang": 1.785, "bond_order": 0.55, "charge": -0.7, "hydrogen_bonds_accepted": 0, "angle_from_the_leaving_atom": 90}, {"atoms": "Si2–Si3", "group": "SiH₃", "length_ang": 2.355, "bond_order": 0.94, "charge": 0.34, "angle_from_the_leaving_atom": 92}, {"atoms": "Si2–Ge4", "group": "GeH₃", "length_ang": 2.404, "bond_order": 0.92, "charge": 0.17, "angle_from_the_leaving_atom": 93}, {"atoms": "Si2–F6", "group": "F", "length_ang": 1.784, "bond_order": 0.38, "charge": -0.64, "hydrogen_bonds_accepted": 1, "angle_from_the_leaving_atom": 173}], "imaginary_modes_counted_as_real_per_cm": ["45i"]}, {"point": "held point 1", "what": "No clearly lower saddle was found for this part, in which Si2–Ge5 breaks, while H10 moves from O1 to O8. So B3LYP-D4 held that bond at a series of lengths, and relaxed each structure from its neighbour, starting from an arrangement that the learned potential had searched for. This is that scan's highest point.", "scan's_lengths_ang": [2.52, 2.58, 2.73, 2.9, 3.06, 3.14, 3.19, 3.23], "scan's_B3LYP-D4_energies_above_a_minimum_with_the_bond_whole_kJ_per_mol": [1.4, 1.9, 7.1, 13.6, 20.9, 24.2, 13.9, 13.9], "free_energy_at_25_C_kJ_per_mol": {"ωB97M-V": 75.0, "PBE0-D3(BJ)": 79.6, "r²SCAN-D4": 72.4, "LC-ωPBE-D3(BJ)": 93.3, "ωB97M-V in C-PCM": 78.1}, "energy_without_thermal_terms_by_ωB97M-V_kJ_per_mol": 26.2, "centre": "Si2", "centre's_charge": 1.01, "centre's_neighbours": [{"atoms": "Si2–Ge5", "group": "GeH₃, which leaves", "length_ang": 3.137, "bond_order": 0.35, "charge": -0.27}, {"atoms": "Si2–O1", "group": "OH₂", "length_ang": 1.727, "bond_order": 0.6, "charge": -0.73, "hydrogen_bonds_accepted": 0, "angle_from_the_leaving_atom": 84}, {"atoms": "Si2–Si3", "group": "SiH₃", "length_ang": 2.33, "bond_order": 0.96, "charge": 0.36, "angle_from_the_leaving_atom": 78}, {"atoms": "Si2–Ge4", "group": "GeH₃", "length_ang": 2.383, "bond_order": 0.94, "charge": 0.19, "angle_from_the_leaving_atom": 81}, {"atoms": "Si2–F6", "group": "F", "length_ang": 1.679, "bond_order": 0.52, "charge": -0.63, "hydrogen_bonds_accepted": 0, "angle_from_the_leaving_atom": 176}], "other_imaginary_modes_counted_as_real_per_cm": ["10i"]}, "intermediate 2", "saddle 3", "the products' complex"], "barrier_at_25_C_kJ_per_mol": {"ωB97M-V": 75.0, "PBE0-D3(BJ)": 79.6, "r²SCAN-D4": 72.4, "LC-ωPBE-D3(BJ)": 93.3, "ωB97M-V in C-PCM": 78.1}}, "net_reaction": {"about": "That bond's reaction with the neutral reagent, between separate molecules in the continuum with no explicit water, each at 1 mol/L but for water, which is pure. Against eight measured equilibria, ωB97M-V's net reactions are 28 kJ/mol (109%) too favourable for the four in which HF replaces a borate's OH, and 6 (47%) off on average for the rest. Against the NBS tables (Wagman et al., J. Phys. Chem. Ref. Data 11, Suppl. 2, 1982), ωB97M-V in SMD hydrates a lone HF 14 kJ/mol (43%) too weakly, and a water 4 kJ/mol (16%) too strongly, which by itself makes the side with HF too high.", "smiles": "F + O[Si]([SiH3])([GeH3])[GeH3] >> O[Si](F)([SiH3])[GeH3] + [GeH4]", "free_energy_at_25_C_kJ_per_mol": {"ωB97M-V": -119.0, "PBE0-D3(BJ)": -98.6, "r²SCAN-D4": -115.0, "LC-ωPBE-D3(BJ)": -107.9, "CCSD(T)": -112.5, "ωB97M-V in C-PCM": -119.4}, "energy_without_thermal_terms_by_ωB97M-V_kJ_per_mol": -110.1}, "starts_in_the_search": 9058, "series": ["Si(OH)–GeH₃, with SiH₃ or GeH₃ on the centre, in which what changes is the number of GeH₃ groups on the centre", "Si(GeH₃)(SiH₃)(OH)–GeH₃ with each etchant"], "structures_ang": {"the separate cluster": ["O -1.210 1.393 1.135", "Si -0.273 0.333 0.229", "Si 0.037 1.386 -1.844", "Ge -1.386 -1.772 -0.071", "Ge 1.848 -0.059 1.283", "H -1.451 1.127 2.036", "H 0.862 0.504 -2.712", "H 0.740 2.688 -1.684", "H -1.265 1.635 -2.519", "H -1.662 -2.449 1.289", "H -2.736 -1.600 -0.801", "H -0.504 -2.723 -0.908", "H 2.630 1.258 1.482", "H 1.662 -0.716 2.669", "H 2.707 -1.005 0.417"], "the reactants' complex": ["O 1.252 -0.100 0.507", "Si 0.089 1.094 0.692", "Si -0.356 1.235 2.990", "Ge 0.909 3.173 -0.179", "Ge -1.919 0.515 -0.494", "F 0.344 -2.280 -2.914", "O 0.488 -2.648 1.139", "O -0.913 -3.150 -1.063", "O 2.065 -0.367 -2.013", "H 1.599 -0.216 -0.425", "H -0.811 -0.081 3.514", "H 0.852 1.651 3.751", "H -1.432 2.235 3.222", "H -0.159 4.279 -0.046", "H 2.181 3.636 0.566", "H 1.262 3.024 -1.675", "H -2.579 -0.759 0.080", "H -1.622 0.261 -1.987", "H -2.948 1.662 -0.400", "H -0.205 -2.643 -2.116", "H 0.798 -1.722 0.986", "H -0.058 -2.604 1.939", "H -1.753 -2.669 -0.979", "H -0.418 -2.974 -0.208", "H 1.885 0.466 -2.478", "H 1.446 -1.020 -2.408"], "saddle 1": ["O 0.091 0.795 -1.487", "Si -0.051 -0.747 -0.760", "Si -0.618 -2.637 -2.031", "Ge 2.416 -1.044 -1.065", "Ge 0.060 -1.049 1.623", "F -1.910 -0.333 -0.604", "O -2.633 1.630 0.809", "O -0.683 2.568 1.908", "O 1.272 2.623 0.155", "H -0.765 1.225 -1.648", "H -1.999 -3.163 -1.831", "H 0.331 -3.748 -1.735", "H -0.477 -2.325 -3.483", "H 3.024 -2.310 -0.384", "H 2.899 -1.164 -2.547", "H 3.283 0.126 -0.500", "H 1.083 -0.087 2.277", "H -1.273 -0.870 2.393", "H 0.569 -2.480 1.931", "H 0.101 2.590 1.269", "H -2.375 0.819 0.257", "H -3.268 1.331 1.484", "H -0.412 1.996 2.645", "H -1.703 2.050 1.337", "H 0.940 1.964 -0.504", "H 2.096 2.241 0.495"], "intermediate 1": ["O -0.054 0.742 -1.505", "Si -0.175 -0.788 -0.732", "Si -0.540 -2.741 -1.983", "Ge 2.336 -0.963 -1.001", "Ge -0.012 -1.068 1.654", "F -1.974 -0.459 -0.588", "O -2.624 1.678 0.859", "O -0.496 2.623 1.826", "O 1.172 2.602 -0.026", "H -0.917 1.149 -1.685", "H -1.927 -3.289 -1.961", "H 0.370 -3.815 -1.492", "H -0.192 -2.506 -3.414", "H 3.131 0.241 -0.394", "H 3.021 -2.201 -0.337", "H 2.865 -1.017 -2.472", "H 0.930 -0.018 2.298", "H -1.344 -1.001 2.445", "H 0.625 -2.446 1.968", "H 0.247 2.613 1.060", "H -2.444 0.856 0.339", "H -3.247 1.418 1.556", "H -0.184 2.033 2.537", "H -1.379 2.206 1.441", "H 0.788 1.924 -0.649", "H 2.024 2.227 0.255"], "saddle 2": ["O -0.501 -0.443 1.459", "Si 0.671 0.754 1.423", "Si -0.106 2.777 2.350", "Ge 1.728 0.922 -0.730", "Ge -2.328 1.402 -0.585", "F 1.789 0.126 2.443", "O -0.144 -2.591 0.015", "O 2.371 -2.918 -0.400", "O -1.265 -1.867 -2.166", "H -0.593 -2.324 -0.875", "H -1.338 2.550 3.148", "H -0.381 3.757 1.272", "H 0.943 3.343 3.245", "H 0.821 0.359 -1.838", "H 3.056 0.130 -0.733", "H 2.047 2.395 -1.051", "H -1.677 2.629 -1.368", "H -3.814 1.981 -0.590", "H -2.529 0.511 -1.909", "H 2.833 -2.064 -0.455", "H -1.979 -2.465 -2.439", "H 0.862 -2.711 -0.148", "H 2.798 -3.388 0.335", "H -0.262 -1.800 0.636", "H -1.302 -0.067 0.987", "H -1.700 -0.998 -2.025"], "intermediate 2": ["O 0.005 0.951 0.621", "Si 1.322 0.483 1.499", "Si 0.856 -1.431 2.795", "Ge 3.192 0.319 0.015", "Ge -2.835 -0.239 1.521", "F 1.651 1.693 2.560", "O -2.698 0.057 -2.183", "O -0.423 1.212 -1.914", "O 1.326 -0.092 -3.283", "H -0.920 0.623 0.958", "H -0.096 -1.130 3.894", "H 0.298 -2.497 1.925", "H 2.130 -1.919 3.389", "H 4.510 0.254 0.811", "H 3.064 -0.969 -0.823", "H 3.239 1.528 -0.940", "H -3.978 0.514 2.334", "H -3.022 -1.653 2.224", "H -3.766 -0.585 0.258", "H -3.368 0.625 -2.598", "H -3.055 -0.151 -1.293", "H -1.338 0.760 -2.041", "H -0.192 1.135 -0.926", "H 0.279 0.693 -2.449", "H 1.826 -0.691 -2.703", "H 1.994 0.510 -3.650"], "saddle 3": ["O -0.083 0.768 0.559", "Si 1.267 0.556 1.445", "Si 1.043 -1.270 2.922", "Ge 3.189 0.470 0.016", "Ge -2.735 -0.565 1.418", "F 1.471 1.879 2.406", "O -2.858 0.297 -2.235", "O -0.453 1.199 -1.879", "O 1.182 -0.274 -3.259", "H -1.120 0.258 0.935", "H 2.325 -1.484 3.647", "H -0.031 -1.040 3.924", "H 0.729 -2.502 2.152", "H 3.149 -0.820 -0.832", "H 3.211 1.675 -0.948", "H 4.502 0.467 0.826", "H -3.771 -0.757 0.230", "H -3.693 0.120 2.466", "H -2.731 -2.039 1.976", "H -3.498 0.991 -2.464", "H -3.168 -0.057 -1.378", "H -1.400 0.860 -2.046", "H -0.253 1.040 -0.862", "H 0.191 0.628 -2.421", "H 1.868 -0.643 -2.677", "H 1.670 0.244 -3.920"], "the products' complex": ["O 1.159 -0.390 0.853", "Si 1.785 1.059 0.410", "Si 0.854 2.706 1.808", "Ge 1.646 1.429 -1.958", "Ge -2.225 0.184 -1.292", "F 3.393 1.023 0.755", "O 0.975 -2.465 -0.736", "O -1.210 -1.045 2.132", "O -1.365 -3.224 0.443", "H 0.759 -2.142 -1.625", "H -0.594 2.859 1.515", "H 1.534 4.006 1.572", "H 1.024 2.322 3.235", "H 2.757 2.401 -2.405", "H 0.284 2.043 -2.331", "H 1.814 0.101 -2.724", "H -2.786 1.084 -2.409", "H -3.351 -0.712 -0.747", "H -1.098 -0.691 -1.860", "H -0.371 -0.713 1.739", "H -1.394 -2.484 1.099", "H -1.876 -0.388 1.876", "H 0.121 -2.825 -0.379", "H 1.150 -1.171 0.213", "H -1.676 1.064 -0.159", "H -1.305 -4.032 0.975"], "saddle 4": ["O 0.837 -0.805 -0.033", "Si -0.662 -0.096 0.348", "Si -2.439 -1.386 1.184", "Ge -0.872 2.295 0.211", "Ge -1.595 -0.346 -2.020", "F 0.007 0.074 2.076", "O 3.081 0.409 0.552", "O 1.466 -2.014 -2.396", "O 2.126 1.365 2.554", "H 0.949 -1.218 -0.924", "H -2.247 -2.811 0.783", "H -2.641 -1.377 2.662", "H -3.716 -0.937 0.559", "H -0.297 3.083 1.417", "H -2.361 2.702 0.085", "H -0.169 2.851 -1.053", "H -2.902 0.477 -2.269", "H -2.009 -1.783 -2.484", "H -0.662 0.128 -3.185", "H 2.262 -0.118 0.276", "H 2.675 0.962 1.622", "H 3.776 -0.240 0.751", "H 1.102 -1.540 -3.162", "H 1.094 -2.907 -2.466", "H 1.225 0.912 2.468", "H 1.970 2.320 2.443"], "intermediate 3": ["O 0.845 -0.687 -0.211", "Si -0.721 -0.006 0.308", "Si -2.334 -1.385 1.329", "Ge -1.022 2.372 0.134", "Ge -1.666 -0.437 -1.987", "F 0.114 0.186 1.874", "O 3.089 -0.384 0.938", "O 1.537 -1.573 -2.533", "O 2.269 1.712 2.474", "H 1.052 -1.024 -1.148", "H -1.890 -2.805 1.212", "H -2.571 -1.117 2.775", "H -3.643 -1.281 0.626", "H -1.024 3.116 1.492", "H -2.335 2.735 -0.596", "H 0.131 2.978 -0.705", "H -3.131 0.087 -2.061", "H -1.780 -1.927 -2.440", "H -0.955 0.260 -3.190", "H 1.732 -0.586 0.319", "H 2.964 0.401 1.531", "H 3.326 -1.119 1.526", "H 1.260 -0.981 -3.252", "H 1.112 -2.422 -2.736", "H 1.379 1.328 2.320", "H 2.262 2.559 2.002"], "held point 1": ["O 0.071 0.289 0.636", "Si -1.159 -0.880 0.318", "Si -3.184 0.002 -0.424", "Ge -0.362 -3.008 -0.401", "Ge -0.530 -0.209 -2.681", "F -1.423 -1.149 1.954", "O 1.171 0.772 2.925", "O 1.530 1.714 -0.708", "O 3.148 2.090 1.380", "H 0.683 0.888 -0.048", "H -3.023 1.425 -0.821", "H -4.256 -0.045 0.618", "H -3.651 -0.788 -1.591", "H -0.379 -4.062 0.736", "H 1.086 -2.904 -0.921", "H -1.255 -3.528 -1.545", "H -1.014 -1.187 -3.828", "H -0.983 1.160 -3.339", "H 1.010 -0.142 -3.066", "H 0.425 0.424 1.581", "H 0.631 1.293 3.543", "H 1.452 -0.011 3.426", "H 2.228 1.918 -0.021", "H 1.971 1.231 -1.427", "H 2.536 1.701 2.042", "H 3.276 3.009 1.660"]}, "run_times": ["search by a learned potential (OrbMol-v2) plus a model of solvation (26 atoms): 827 s on 32 vCPUs (AMD EPYC).", "convergence of saddles, with the descents to their ends, by B3LYP-D4 in C-PCM water, in PySCF, 8 runs (26 atoms): 741 to 1,939 s each on 8 vCPUs (AMD EPYC, Intel Xeon).", "relaxation of the lowest candidates by B3LYP-D4 in C-PCM water, in PySCF, 8 runs (15 to 26 atoms): 46 to 563 s each on 8 vCPUs (AMD EPYC, Intel Xeon).", "vibrations by B3LYP-D4 in C-PCM water, in PySCF, 11 runs (15 to 26 atoms): 179 to 1,277 s each on 16 vCPUs (AMD EPYC, Intel Xeon).", "def2-TZVPD single points in PySCF, in four functionals in SMD water, and in ωB97M-V also in C-PCM and a vacuum, 22 runs (2 to 26 atoms): 11 to 1,129 s each on 4 vCPUs (AMD EPYC, Intel Xeon).", "search by a learned potential (OrbMol-v2) plus a model of solvation, 5 runs (11 to 26 atoms): 99 to 718 s each on 16 vCPUs (AMD EPYC).", "relaxed scan of a bond by B3LYP-D4 in C-PCM water, in PySCF (26 atoms): 788 s on 8 vCPUs (AMD EPYC).", "relaxation of the lowest candidates by B3LYP-D4 in C-PCM water, in PySCF, 8 runs (2 to 12 atoms): 12 to 119 s each on 4 vCPUs (AMD EPYC, Intel Xeon).", "vibrations by B3LYP-D4 in C-PCM water, in PySCF, 5 runs (2 to 12 atoms): 7 to 247 s each on 4 vCPUs (AMD EPYC, Intel Xeon).", "search by a learned potential (OrbMol-v2) plus a model of solvation, 2 runs (2 to 5 atoms): 11 to 15 s each on 4 vCPUs (AMD EPYC)."]}